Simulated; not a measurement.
{"property": "migration barrier of a dopant or an impurity", "host": "GaAs", "host_structure": "zinc-blende", "guest": "F", "defect": "interstitial F", "charge": -1, "unpaired_electrons": 0, "choice_of_charge": "A rough first look in r²SCAN tried the charges +1 and −1. This one was taken as the lowest of those over part of the gap. It needn't be the stable one at a given Fermi level.", "definition": "The highest point of the lowest path that was found on which the guest can travel without end in at least one direction, counted from the defect's lowest form (a form is a relaxed local minimum), at a fixed charge and spin. As for diffusion in equilibrium, the path needn't pass through that form, though a guest that starts there has to get out of it first. The guest may take a host atom's site while that atom stays beside it (within 3.3 Å for the lowest form, unless the path has a lower one, and about 4.7 Å on the way, or 0.3 Å more in the larger cell). It leaves out the energy to form the defect, and any trapping at others.", "method": "Plane-wave PAW DFT in our DFT code, on the host's r²SCAN lattice, with the supercell fixed and all atoms free. Forms were relaxed from many starts and joined by climbing-image elastic bands, in r²SCAN at 420 eV, in 64 sites with 2×2×2 k-points. The search then went on from its low forms and hops in 216 sites with one mean-value k-point. In all it took 40 relaxations and 10 bands in r²SCAN. r²SCAN's barrier is from single points on the deciding structures, at 520 eV with 2×2×2 k-points. HSE06's adds to each of those the change from r²SCAN to HSE06 in the 64-site cell, where both relaxed the forms and the bands. HSE06 had no search of its own. The barrier has no spin polarisation. Single points at 420 eV, with the searches' k-points, then tested the lowest form and the highest saddle against r²SCAN's triplet and, if that lay under 2.5 eV above, against a start with opposite spins. Warnings about magnetism can come from those. A charged cell has a uniform background, and no correction, which would nearly cancel in a barrier. There is no zero-point, thermal, spin–orbit or added dispersion term.", "known_errors": "Against measured barriers of interstitials, r²SCAN missed 13 in covalent semiconductors, mostly silicon, by 0.11 eV on average (at worst 0.75 too low); 5 of H, Li and He in TiO₂, SnO₂ and In₂O₃ by 0.42 eV on average (at worst 1.15 too low); and 10 loosely measured ones, most in nitrides, by 0.43 eV on average (at worst 1.15 too low). HSE06 did about as well. None was of a halogen or in HfO₂, ZrO₂ or Al₂O₃, and a measured barrier can include trapping or be along a harder direction. The search can miss a lower form or path. A second one, with other random starts and twice the effort, moved 3 of 97 barriers by over 0.1 eV. VASP, on the same structures, came within 0.02 eV of 18 r²SCAN barriers of closed-shell defects in hosts with a gap, on average, and 0.11 at worst.", "migration_barrier_eV": {"r2SCAN": 1.05, "HSE06": 1.03}, "r2SCAN_barrier_is_for_travel": "in all three dimensions", "directions": {"about": "These are r²SCAN's as relaxed, and those by extent count from form A. Directions and planes are in the conventional cell, and stand for their equivalents, which together may span more dimensions than one path does. All but the lowest had a lighter search, and so are upper bounds.", "r2SCAN_barriers_by_extent_of_travel_eV": {"in all three dimensions": 1.05}}, "path": {"about": "Structures and energies here are r²SCAN's as relaxed, before the final single points, and energies count from form A. A letter stands for all of a form's copies by symmetry, and a hop may be taken either way. Up to five of the lowest forms are listed, with those on the path. Other atoms than those named may lie well off their sites.", "forms": {"A": {"r2SCAN_energy_eV": 0.0, "is": "F between the sites. Nearest to the guest are 4 Ga at 2.26 to 2.35 Å."}, "B": {"r2SCAN_energy_eV": 0.95, "is": "F between the sites. Nearest to the guest are 4 As at 2.53 to 2.54 Å and 6 Ga at 2.78 to 2.81 Å."}}, "hops": [{"hop": 1, "between": ["A", "B"], "largest_moves": "F by 2.5 Å", "r2SCAN_energies_along_it_eV": [0.0, 0.26, 0.8, 1.05, 1.0, 0.95], "is_the_highest": true}], "a_sequence_of_hops_that_repeats": [1, 1], "at_the_highest_saddle": "Nearest to the guest are 1 Ga at 2.19 Å, 2 Ga at 2.48 Å and 3 As at 2.50 to 2.56 Å."}, "r2SCAN_as_relaxed_by_sites_in_the_supercell_eV": {"64": 1.07, "216": 1.05, "64, for the larger cell's form and saddle": 1.07}, "structures": {"about": "The cells are the host's r²SCAN ones. The atoms are those within 4.5 Å of the guest, in Å from it, as r²SCAN relaxed them. The saddle needn't lie beside the lowest form.", "space_group": "F-43m (216)", "conventional_cell_ang": [[5.667, 0.0, 0.0], [0.0, 5.667, 0.0], [0.0, 0.0, 5.667]], "supercell_ang": [[0.0, 0.0, 17.001], [17.001, 0.0, 0.0], [0.0, 17.001, 0.0]], "lowest_form": ["F 0.00 0.00 0.00", "Ga 1.31 1.30 -1.30", "Ga -1.36 -1.36 -1.33", "Ga -1.36 1.33 1.36", "Ga 1.34 -1.36 1.36", "As -0.02 -0.02 -2.90", "As -0.02 2.90 0.02", "As 2.90 -0.02 0.02", "As -2.92 -0.02 0.02", "As -0.01 -2.92 0.02", "As -0.01 -0.02 2.92"], "highest_saddle": ["F 0.00 0.00 0.00", "Ga 0.33 2.15 -0.33", "Ga -2.40 -0.47 -0.38", "Ga 0.38 -0.47 2.40", "As -1.20 1.03 -1.94", "As 1.94 1.03 1.20", "As -1.14 -1.98 1.14", "As 1.72 -1.84 -1.72", "Ga 0.29 -0.44 -3.18", "Ga 3.18 -0.44 -0.29", "Ga 0.31 -3.29 -0.31", "As -1.05 3.71 1.05", "As -3.88 0.92 1.05", "As -1.05 0.92 3.88", "Ga -2.48 2.34 2.49", "As 1.73 3.72 -1.73"]}, "warnings_in_any_run_including_those_set_aside": {"cutoff_below_recommended": "The cutoff of 420 eV is below the recommended 500 eV.", "neb_end_point": "The last end point is at least 0.945 eV higher than another geometry on the same side of the energy maximum, so the barrier from this end point is underestimated.", "lost_moment": "An atom or the cell lost its initial magnetic moment."}, "run_times": ["a first look at one charge, with several r²SCAN relaxations side by side, in our DFT code (65 atoms): 639 s on 16 vCPUs (AMD EPYC).", "a stretch of the search, which is many r²SCAN relaxations and elastic bands, in our DFT code, 2 runs (65 atoms): 434 to 3,136 s each on 16 vCPUs (AMD EPYC).", "r²SCAN single point, in our DFT code, 2 runs (65 atoms): 62 to 74 s each on 16 vCPUs (AMD EPYC).", "a stretch of the search, which is many r²SCAN relaxations and elastic bands, in our DFT code (217 atoms): 2,234 s on 32 vCPUs (AMD EPYC).", "r²SCAN single point, at the higher cutoff and on the finer mesh, in our DFT code, 2 runs (217 atoms): 514 to 557 s each on 16 vCPUs (AMD EPYC).", "relaxations in r²SCAN and then in HSE06, in our DFT code (65 atoms): 305 s on 16 vCPUs (AMD EPYC).", "elastic bands in r²SCAN and then in HSE06, with their ends' relaxations, in our DFT code (65 atoms): 968 s on 16 vCPUs (AMD EPYC).", "HSE06 single point, in our DFT code (65 atoms): 263 s on 16 vCPUs (AMD EPYC).", "r²SCAN single points that test a closed shell against spin-polarised states, in our DFT code (217 atoms): 796 s on 32 vCPUs (AMD EPYC).", "r²SCAN and HSE06 single points that test a closed shell against spin-polarised states, in our DFT code, 2 runs (65 atoms): 1,363 to 1,611 s each on 16 vCPUs (AMD EPYC)."]}